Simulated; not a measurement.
{"formula": "Ti4Ni2Zn5", "space_group": "P2/m", "property": "magnetic ground state among collinear orders", "method": {"name": "r²SCAN", "program": "dft", "known_error": "On metals with no moment on V to Ni or in an f shell in our tests, it told rightly whether a magnet has a net moment or is an antiferromagnet in 4 of 7, gave moments to 7 of 18 that have no magnetic order, and made weak magnets' moments several times too large. Its competing phases and elements may have used any of our builds. Put on one zero, their energies agreed within 0.13 meV per atom in nine of ten, but about one magnetic run in fifty ended in another state."}, "notes": ["The moments are spins alone, and a site's is that within a sphere whose radius is about 0.4 of its atom's shortest bond.", "A label such as Ti1 counts that element's sites, in the structure's order.", "r²SCAN can give a metal moments that are too large, or that the real one lacks, and can choose the wrong order."], "caution": "Some of these results are doubtful; see the notes after them.", "values": {"magnetic_order": "ferrimagnetic", "kind_of_order_is_decided_in_this_method": false, "net_moment_μB_per_formula_unit": 0.16, "magnetisation_T": 0.011, "site_moments_μB": {"Ti1": -0.48, "Ti2": 0.59, "Ni": -0.08}, "spin_polarisation_at_fermi_level_percent": -10, "list_of_orders": [{"order": "the ground state's order (spins opposed in none of the Ti1–Ti1 pairs at 3.30 Å, none at 3.54 Å and all of the Ti1–Ti2 pairs at 3.79 Å)", "energy_meV_per_magnetic_atom": -2.3}, {"order": "parallel spins", "energy_meV_per_magnetic_atom": 0}, {"order": "spins opposed in none of the Ti1–Ti1 pairs at 3.30 Å, all at 3.54 Å and all of the Ti1–Ti2 pairs at 3.79 Å", "energy_meV_per_magnetic_atom": 0.3}]}, "structure": {"cell": {"a": 6.641, "b": 2.764, "c": 8.675, "beta": 93.16}, "sites": [["Ti", "2m", 0.243, 0, 0.5467], ["Ti", "2m", 0.3542, 0, 0.1208], ["Ni", "2n", 0.4415, 0.5, 0.3619], ["Zn", "1b", 0, 0.5, 0], ["Zn", "2n", 0.0656, 0.5, 0.2951], ["Zn", "2n", 0.2955, 0.5, 0.8336]], "relaxed_in": "r²SCAN", "starting_structure": "a calculated one from the Alexandria database"}, "ground_state": {"method": "r²SCAN", "program": "dft", "energy_above_hull_meV_per_atom": 84}, "notes_on_the_results": {"notes": ["By their coarse meshes of k-points, the list's energies can be several meV off.", "The polarisation is averaged over about 0.1 eV, and is negative since it favours the minority spin.", "The magnetic order is undecided, since the lowest states are too close to rank with confidence. One of them has a net moment of 2.9 μB per formula unit, and the values are for another. Spins are parallel out to 3.55 Å, and opposed in all of the Ti1–Ti2 pairs at 3.81 Å and in all at 3.82 Å.", "This is the lowest state found from 35 collinear starts. The list's distances and energies, per Ti, are from rougher runs with fewer k-points, on the structure relaxed from parallel spins. With the two compared states relaxed and with the full k-points, this state lies 1.8 meV per Ti below parallel spins. The list leaves out further states, from +0.7 up."]}}